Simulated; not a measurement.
{"formula": "FeSi2", "space_group": "Fm-3m", "property": "optical response and colour of a metal", "method": {"name": "r²SCAN", "program": "dft", "known_error": "In our tests on 21 metals, its reflectance near 633 nm missed the measured one by 4 percentage points in the median, but by 19 to 28 in copper, TiN and AuAl₂, and in an earlier test by 38 in VN."}, "notes": ["The spectrum is that of independent particles, without local fields or spin–orbit coupling. The free electrons' damping isn't calculated, but taken as 0.1 eV. The transitions between bands are smeared by 0.1 eV, and their lifetimes, which would smooth peaks and dips, are left out.", "A reflectance is a flat surface's at normal incidence, and the colour is that of its mirror reflection in daylight. They and ε are means over polarisations. The film is free-standing and has that mean ε, and the sunlight is AM1.5G. The sphere is far smaller than the wavelength, and a value for a range is a mean over photon energy. The dip is the lowest clear local minimum from 390 to 750 nm, and its place is only rough.", "These are the figures of the magnetic order that is given, and can change much with that order. The plasma energy and colour can be far off if the moments are false. Its magnetic order, with its orbitals, has less symmetry than the structure, and so adds to any difference between polarisations. Domains, or warmth, would average that part out.", "The lowest plasmon is taken as the first energy at which ε₁ rises through zero with an ε₂ under 2, or under 5 if that zero is sharp. The strongest peak of energy loss can lie far higher. Over 8 eV ε₁ often grazes zero, so the plasmon can be many eV wide, and another zero could have counted. Its energy hasn't been tested against measurement.", "The remaining notes are on the crystal's structure and ground state.", "r²SCAN puts the magnetic metals Cr, Fe and Co too low in energy beside many of their compounds, so one that has been made can seem unstable, most of all where that element is among its competing phases.", "r²SCAN can give a metal moments that are too large, or that the real one lacks, and can choose the wrong order."], "caution": "The crystal's structure or ground state is in some doubt; see the notes after the results.", "values": {"unscreened_plasma_energy_of_free_electrons_eV": 5.54, "lowest_plasmon_eV": 21.02, "interband_onset_eV": null, "reflectance_percent": {"450 nm": 24, "550 nm": 56, "633 nm": 71, "650 nm": 72}, "permittivity_at_633_nm": {"ε1": -9.8, "ε2": 7.8}, "dip_in_reflectance": {"wavelength_nm": 440, "reflectance_percent": 24}, "interband_ε2": {"0.5 eV": 58, "0.75 eV": 41, "1 eV": 44, "1.25 eV": 38, "1.5 eV": 17, "2 eV": 7.0, "3 eV": 5.6, "5 eV": 8.8}, "plasmonic_quality_−ε1/ε2_at_633_nm": 1.3, "colour_CIELAB": {"L*": 79, "a*": 4, "b*": 35, "C*": 35}, "sunlight_absorbed_by_an_opaque_piece_percent": 35, "daylight_through_a_10_nm_film_percent": 52, "width_of_hyperbolic_range_eV": null, "absorption_of_a_small_sphere_in_water_um2_per_um3": {"400 to 700 nm": 28, "700 to 1350 nm": 3.6}, "mean_interband_ε2_from_800_to_2500_nm": 38}, "structure": {"cell": {"a": 5.37}, "sites": [["Fe", "4a", 0, 0, 0], ["Si", "8c", 0.25, 0.25, 0.25]], "relaxed_in": "r²SCAN", "starting_structure": "a calculated one from the Materials Cloud three-dimensional crystals database, as copied in the data set Massive Atomic Diversity"}, "ground_state": {"method": "r²SCAN", "program": "dft", "energy_above_hull_meV_per_atom": 205, "magnetic_order": "antiferromagnetic"}, "notes_on_the_results": {"notes": ["The free electrons' plasma energy is 5.54 eV (5.7 at 36° from c, 5.7 at 41° from b and 5.2 at 55° from a). The mean ε₁ first rises through zero at 2.58 eV, but with an ε₂ of 4.8 that is too damped to count as a plasmon. With such a loss a zero counts only if its width is under a fifth of its energy, and this one's is 0.78 eV. The lowest zero that is sharp, or has little loss, is the plasmon at 21.02 eV.", "Up to 8 eV, the mean ε₂ of the transitions between bands has a local peak of 22 at 6.6 eV. It is already over 1 at 0.3 eV, the lowest energy that is looked at, so no onset is given. A clear window, in which it stays under 1 just above the plasmon, is looked for only where the plasmon lies under 5 eV.", "At 633 nm, depending on the polarisation, the reflectance runs from 69 to 74%, a contrast of 5 points.", "Between 0.5 and 5 eV, a small sphere of it in water absorbs with its most prominent peak at 2.40 eV, where its cross-section for each volume is 47 μm² per μm³ and ε is −3.8 + 4.8i for the polarisation that absorbs most. The sphere's plasmon needs ε₁ near −3.5 and a small ε₂.", "From 2.53 eV to 2.67 eV, ε₁ is negative for one polarisation and positive for another, and that is the widest of several such stretches. But to count as hyperbolic it has to be larger in size than ε₂ in both, and no such range is 0.05 eV wide. Within that stretch it comes nearest at 2.61 eV, where ε is −0.76 + 4.3i at 55° from a and 0.97 + 5.0i at 36° from a.", "The order of its spins splits polarisations that the structure makes alike, so its contrast between polarisations and any hyperbolic range may owe something to that order, and aren't given as values.", "The remaining notes are on the crystal's structure and ground state.", "The crystal lies 205 meV per atom above another structure of this formula, a measured one (COD 2106045) in space group Cmce.", "In its magnetic order, a distortion strains the crystal by up to 0.2%, which is averaged out in the structure that is given."]}, "run_times": {"this_property": ["r²SCAN single point with independent-particle optics (6 atoms, 2,916 k-points, 36 empty bands, spin-polarised): 7.0 min on 16 vCPUs (Intel Xeon)."]}}